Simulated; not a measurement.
{"formula": "NiCrTiS4", "space_group": "Imma", "property": "magnetic moments under pressure", "method": {"name": "r²SCAN, from cells of slightly less and more volume with the shape and atoms relaxed, at 0 K", "program": "dft", "known_error": "In our tests of r²SCAN on three strongly magnetic metals, the net moment's fall with pressure was within 12% of the measured one in two of them, but three times too small in YFe₂, and in 29 crystals whose d ln m/d ln V was 1 or more, another meta-GGA found no magnetic order in half, and typically differed by a factor of two in the rest."}, "notes": ["The remaining notes are on the crystal's structure and ground state.", "Without a U, r²SCAN can turn an insulating sulfide or selenide with moments into a metal, as r²SCAN did GaV₄S₈ in our tests, though most such metals had no gap in HSE06 either.", "r²SCAN can give a metal moments that are too large, or that the real one lacks, and can choose the wrong order."], "structure": {"cell": {"a": 7.074, "b": 7.109, "c": 9.53}, "sites": [["Ni", "4e", 0, 0.25, 0.6192], ["Cr", "4a", 0, 0, 0], ["Ti", "4c", 0.25, 0.25, 0.25], ["S", "8h", 0, 0.0125, 0.2528], ["S", "8i", 0.2285, 0.25, -0.0047]], "relaxed_in": "r²SCAN", "starting_structure": "a calculated one, made by putting other elements into a structure from the Materials Project or the Crystallography Open Database and relaxing it with the learned potential PET-OMat"}, "values": {"log_moment_slope_with_log_volume": 1.29, "hydrostatic_bulk_modulus_GPa": 86.2}, "ground_state": {"method": "r²SCAN", "program": "dft", "energy_above_hull_meV_per_atom": 4, "magnetic_order": "ferrimagnetic"}, "notes_on_the_results": {"notes": ["With 2% less and more volume (steps of 0.02 in ln V), and the shape and atoms relaxed, in the same magnetic order, the pressure changes by +1.79 and −1.66 GPa, which is a bulk modulus of 86.2 GPa. Each 1% of volume changes a by 0.29%, b by 0.21% and c by 0.50%.", "The integral of the spin density's size, which is 0.68 μB per atom, changes by −2.59% when squeezed and by +2.57% when stretched, so d ln m/d ln V is 1.29. The net moment changes by −0.004 and +0.004 μB per formula unit."]}, "run_times": {"this_property": ["r²SCAN relaxation in a fixed cell, 6 runs (14 atoms, 7×7×7 k-mesh, spin-polarised): from 29 s (2 steps) to 53 s (4 steps) on 16 vCPUs (AMD EPYC), summing to 4.0 min."]}}